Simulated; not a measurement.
{"formula": "BaAg2Te2", "space_group": "Pnma", "property": "infrared spectrum", "method": {"name": "r²SCAN+rVV10, from the harmonic vibrations at Γ and the Born charges, with the response to a field in r²SCAN", "program": "our DFT code", "known_error": "In our tests of r²SCAN on 200 measured infrared and Raman lines of 41 crystals, half of the frequencies were within 1.6% and nine in ten within 7%, soft ones worst, but no intensity was compared with a measurement."}, "notes": ["By symmetry, the optical modes are 10Ag + 5B1g + 10B2g + 5B3g, seen in Raman spectra alone; 9B1u + 4B2u + 9B3u, seen in infrared spectra alone; and 5Au, seen in neither.", "Only a few kinds of bond are examined in naming a mode's motion, so it may also stretch others.", "The lines are at their harmonic, transverse frequencies. Stability away from Γ wasn't calculated. Intensities are areas, averaged over directions and for a mole of the formula as it's written. A relative one has the largest as 100, and is null where symmetry forbids the line. Brackets give the direction of the field that is absorbed. Only the main shares of the kinetic energy are given.", "The values leave out spin–orbit coupling.", "The remaining notes are on the crystal's structure and ground state.", "r²SCAN+rVV10 puts Cu's and Ag's filled d levels too high, so such a compound's gap is typically 0.6 to 1.1 eV too narrow, and can close.", "With spin–orbit coupling a gap in r²SCAN+rVV10 is usually too narrow, so it needn't be nearer the real one than the gap without."], "caution": "Some of these results are doubtful; see the notes after them.", "values": {"infrared_active_lines": 22, "strongest_line_cm-1": 112, "its_intensity_km_per_mol": 174, "total_intensity_km_per_mol": 544, "highest_polar_longitudinal_frequency_cm-1": 143, "lines": [{"frequency_cm-1": 5, "symmetry": "B3g", "relative_intensity": null, "raman_active": true, "kinetic_energy": "Ag 44%, Te 39%, Ba 17%"}, {"frequency_cm-1": 5, "symmetry": "B1g", "relative_intensity": null, "raman_active": true, "kinetic_energy": "Ag 45%, Te 40%"}, {"frequency_cm-1": 27, "symmetry": "Ag", "relative_intensity": null, "raman_active": true, "kinetic_energy": "Ag 49%, Te 34%, Ba 17%"}, {"frequency_cm-1": 30, "symmetry": "Au", "relative_intensity": null, "raman_active": false, "kinetic_energy": "Ag 46%, Te 38%, Ba 16%"}, {"frequency_cm-1": 32, "symmetry": "Au", "relative_intensity": null, "raman_active": false, "kinetic_energy": "Ag 63%, Te 35%"}, {"frequency_cm-1": 33, "symmetry": "B2u (∥ b)", "relative_intensity": 0, "raman_active": false, "kinetic_energy": "Ag 65%, Te 33%"}, {"frequency_cm-1": 35, "symmetry": "B1u (∥ c)", "relative_intensity": 0, "raman_active": false, "kinetic_energy": "Ag 68%, Te 32%"}, {"frequency_cm-1": 38, "symmetry": "B3u (∥ a)", "relative_intensity": 1, "raman_active": false, "kinetic_energy": "Ag 74%, Te 25%"}, {"frequency_cm-1": 39, "symmetry": "Ag", "relative_intensity": null, "raman_active": true, "kinetic_energy": "Ba 42%, Te 39%, Ag 19%"}, {"frequency_cm-1": 42, "symmetry": "B2g", "relative_intensity": null, "raman_active": true, "kinetic_energy": "Ag 79%, Te 16%"}, {"frequency_cm-1": 45, "symmetry": "B3u (∥ a)", "relative_intensity": 0, "raman_active": false, "kinetic_energy": "Ag 43%, Te 30%, Ba 27%"}, {"frequency_cm-1": 46, "symmetry": "Ag", "relative_intensity": null, "raman_active": true, "kinetic_energy": "Ba 47%, Ag 30%, Te 23%"}, {"frequency_cm-1": 52, "symmetry": "B1u (∥ c)", "relative_intensity": 2, "raman_active": false, "kinetic_energy": "Ba 56%, Ag 29%"}, {"frequency_cm-1": 54, "symmetry": "B2g", "relative_intensity": null, "raman_active": true, "kinetic_energy": "Te 50%, Ag 38%"}, {"frequency_cm-1": 56, "symmetry": "B1g", "relative_intensity": null, "raman_active": true, "kinetic_energy": "Ba 43%, Te 40%, Ag 16%"}, {"frequency_cm-1": 59, "symmetry": "B1u (∥ c)", "relative_intensity": 0, "raman_active": false, "kinetic_energy": "Ag 54%, Ba 23%, Te 23%"}, {"frequency_cm-1": 66, "symmetry": "Au", "relative_intensity": null, "raman_active": false, "kinetic_energy": "Ba 80%, Ag 18%"}, {"frequency_cm-1": 67, "symmetry": "B3g", "relative_intensity": null, "raman_active": true, "kinetic_energy": "Ba 81%, Ag 16%"}, {"frequency_cm-1": 68, "symmetry": "B2g", "relative_intensity": null, "raman_active": true, "kinetic_energy": "Ag 76%, Te 19%"}, {"frequency_cm-1": 68, "symmetry": "B2u (∥ b)", "relative_intensity": 13, "raman_active": false, "kinetic_energy": "Ba 69%, Ag 28%"}, {"frequency_cm-1": 70, "symmetry": "B3g", "relative_intensity": null, "raman_active": true, "kinetic_energy": "Te 75%, Ag 25%"}, {"frequency_cm-1": 72, "symmetry": "B3u (∥ a)", "relative_intensity": 32, "raman_active": false, "kinetic_energy": "Ba 43%, Ag 41%, Te 15%"}, {"frequency_cm-1": 73, "symmetry": "Ag", "relative_intensity": null, "raman_active": true, "kinetic_energy": "Ag 70%, Ba 24%"}, {"frequency_cm-1": 75, "symmetry": "B1g", "relative_intensity": null, "raman_active": true, "kinetic_energy": "Ba 40%, Te 39%, Ag 21%"}, {"frequency_cm-1": 76, "symmetry": "B1u (∥ c)", "relative_intensity": 1, "raman_active": false, "kinetic_energy": "Te 67%, Ag 21%"}, {"frequency_cm-1": 78, "symmetry": "B3u (∥ a)", "relative_intensity": 10, "raman_active": false, "kinetic_energy": "Ag 52%, Ba 28%, Te 20%"}, {"frequency_cm-1": 79, "symmetry": "Ag", "relative_intensity": null, "raman_active": true, "kinetic_energy": "Te 46%, Ag 42%"}, {"frequency_cm-1": 80, "symmetry": "B2g", "relative_intensity": null, "raman_active": true, "kinetic_energy": "Ba 44%, Te 35%, Ag 21%"}, {"frequency_cm-1": 83, "symmetry": "B1u (∥ c)", "relative_intensity": 11, "raman_active": false, "kinetic_energy": "Ag 56%, Ba 32%"}, {"frequency_cm-1": 83, "symmetry": "Ag", "relative_intensity": null, "raman_active": true, "kinetic_energy": "Ag 72%, Ba 16%"}, {"frequency_cm-1": 85, "symmetry": "B2g", "relative_intensity": null, "raman_active": true, "kinetic_energy": "Ag 45%, Ba 36%, Te 20%"}, {"frequency_cm-1": 92, "symmetry": "B3u (∥ a)", "relative_intensity": 20, "raman_active": false, "kinetic_energy": "Ag 52%, Te 38%"}, {"frequency_cm-1": 94, "symmetry": "B1u (∥ c)", "relative_intensity": 0, "raman_active": false, "kinetic_energy": "Ag 73%, Te 20%", "motion": "stretches Ag–Te"}, {"frequency_cm-1": 95, "symmetry": "B2g", "relative_intensity": null, "raman_active": true, "kinetic_energy": "Ba 87%"}, {"frequency_cm-1": 97, "symmetry": "B2u (∥ b)", "relative_intensity": 55, "raman_active": false, "kinetic_energy": "Te 62%, Ag 34%", "motion": "stretches Ag–Te"}, {"frequency_cm-1": 97, "symmetry": "Au", "relative_intensity": null, "raman_active": false, "kinetic_energy": "Te 65%, Ag 34%", "motion": "stretches Ag–Te"}, {"frequency_cm-1": 99, "symmetry": "B3u (∥ a)", "relative_intensity": 8, "raman_active": false, "kinetic_energy": "Te 63%, Ba 26%"}, {"frequency_cm-1": 100, "symmetry": "B2g", "relative_intensity": null, "raman_active": true, "kinetic_energy": "Ag 79%, Te 21%", "motion": "stretches Ag–Te"}, {"frequency_cm-1": 102, "symmetry": "B3u (∥ a)", "relative_intensity": 0, "raman_active": false, "kinetic_energy": "Ba 40%, Ag 37%, Te 23%"}, {"frequency_cm-1": 105, "symmetry": "Ag", "relative_intensity": null, "raman_active": true, "kinetic_energy": "Ag 75%, Te 19%"}, {"frequency_cm-1": 109, "symmetry": "B2g", "relative_intensity": null, "raman_active": true, "kinetic_energy": "Te 81%, Ag 17%"}, {"frequency_cm-1": 112, "symmetry": "B1u (∥ c)", "relative_intensity": 100, "raman_active": false, "kinetic_energy": "Te 51%, Ba 41%"}, {"frequency_cm-1": 120, "symmetry": "Ag", "relative_intensity": null, "raman_active": true, "kinetic_energy": "Te 57%, Ba 35%"}, {"frequency_cm-1": 127, "symmetry": "Au", "relative_intensity": null, "raman_active": false, "kinetic_energy": "Te 59%, Ag 38%", "motion": "stretches Ag–Te"}, {"frequency_cm-1": 128, "symmetry": "B2u (∥ b)", "relative_intensity": 30, "raman_active": false, "kinetic_energy": "Te 60%, Ag 38%", "motion": "stretches Ag–Te"}, {"frequency_cm-1": 130, "symmetry": "B3u (∥ a)", "relative_intensity": 15, "raman_active": false, "kinetic_energy": "Te 78%, Ag 21%", "motion": "stretches Ag–Te"}, {"frequency_cm-1": 132, "symmetry": "B1g", "relative_intensity": null, "raman_active": true, "kinetic_energy": "Ag 69%, Te 30%", "motion": "stretches Ag–Te"}, {"frequency_cm-1": 132, "symmetry": "B1u (∥ c)", "relative_intensity": 2, "raman_active": false, "kinetic_energy": "Te 69%, Ag 28%", "motion": "stretches Ag–Te"}, {"frequency_cm-1": 133, "symmetry": "Ag", "relative_intensity": null, "raman_active": true, "kinetic_energy": "Te 78%, Ag 21%", "motion": "stretches Ag–Te"}, {"frequency_cm-1": 134, "symmetry": "B3g", "relative_intensity": null, "raman_active": true, "kinetic_energy": "Ag 73%, Te 27%", "motion": "stretches Ag–Te"}, {"frequency_cm-1": 136, "symmetry": "B3u (∥ a)", "relative_intensity": 10, "raman_active": false, "kinetic_energy": "Te 66%, Ag 33%", "motion": "stretches Ag–Te"}, {"frequency_cm-1": 137, "symmetry": "B3g", "relative_intensity": null, "raman_active": true, "kinetic_energy": "Te 57%, Ag 42%", "motion": "stretches Ag–Te"}, {"frequency_cm-1": 138, "symmetry": "B1g", "relative_intensity": null, "raman_active": true, "kinetic_energy": "Te 50%, Ag 48%", "motion": "stretches Ag–Te"}, {"frequency_cm-1": 139, "symmetry": "B1u (∥ c)", "relative_intensity": 1, "raman_active": false, "kinetic_energy": "Te 71%, Ag 28%", "motion": "stretches Ag–Te"}, {"frequency_cm-1": 139, "symmetry": "B2g", "relative_intensity": null, "raman_active": true, "kinetic_energy": "Te 74%, Ag 19%", "motion": "stretches Ag–Te"}, {"frequency_cm-1": 145, "symmetry": "Ag", "relative_intensity": null, "raman_active": true, "kinetic_energy": "Te 86%", "motion": "stretches Ag–Te"}, {"frequency_cm-1": 149, "symmetry": "B2g", "relative_intensity": null, "raman_active": true, "kinetic_energy": "Te 74%, Ag 23%", "motion": "stretches Ag–Te"}]}, "structure": {"cell": {"a": 10.908, "b": 4.602, "c": 11.824}, "sites": [["Ag", "4c", 0.0566, 0.25, 0.0816], ["Ag", "4c", 0.0574, 0.25, 0.5475], ["Ba", "4c", 0.2543, 0.25, 0.8066], ["Te", "4c", 0.3149, 0.25, 0.5196], ["Te", "4c", 0.4794, 0.25, 0.1886]], "relaxed_in": "r²SCAN+rVV10", "starting_structure": "a calculated one from the Materials Project"}, "ground_state": {"method": "r²SCAN+rVV10", "program": "our DFT code", "energy_above_hull_meV_per_atom": 0, "magnetic_order": "none"}, "notes_on_the_results": {"notes": ["The Born charges, as means over directions and each element's atoms, are 1.10 for Ag, 2.87 for Ba and −2.53 for Te.", "The lowest vibration at Γ, at 5 cm⁻¹, is too near zero to tell whether the crystal would distort.", "The remaining notes are on the crystal's structure and ground state.", "An estimate puts this formula's other structure higher. It rests on a stored DFT result in VASP's r²SCAN+rVV10, shifted by a fit to the scale of our DFT code's r²SCAN+rVV10. Only the shift depends on a structure that a learned potential relaxed.", "The ground state's band edges weren't searched for again with spin–orbit coupling, so its gap with that may be too wide."]}, "run_times": {"this_property": ["Our DFT code, r²SCAN+rVV10 finite-difference Γ-point phonons with their ground state (20 atoms, 40 k-points): 4.5 min on 16 vCPUs (AMD EPYC).", "Our DFT code, r²SCAN DFPT permittivity and Born charges with their ground state (20 atoms, 40 k-points, 160-point k-mesh for the density and further k-points of its own for the field's response): 7.4 min on 16 vCPUs (AMD EPYC).", "Together these used 3.2 vCPU-hours."]}}